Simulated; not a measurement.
{"what": "The least recoil energy that knocks H off a surface, as in sputtering and in the ion step of plasma atomic layer etching", "surface": "Ge(100)-(2×1), with one H on each dimer atom", "kick": "It's given to the H atom, along the outward normal.", "series": "Other records change the material, its ending, the modifier, its coverage, the kicked atoms or the angle.", "method": "Born–Oppenheimer molecular dynamics in plane-wave PAW DFT, with r²SCAN in VASP, a cutoff of 400 eV and no dipole correction. It has a shifted 2×2 mesh, Gaussian smearing of 0.08 eV, whose free energy it follows, and the PAW files Ge and H.", "search": "The kicked atoms are given one common velocity, and the rest start still, at 0 K. Velocity Verlet moves them on VASP's forces, with no thermostat and a time step that keeps each move under about 0.1 Å. As bonds stretch, the electrons are solved again from spin-polarised starts, and a lower state is taken. A trial near the threshold then goes back to about where that state became the lower. The energy that it still gains is added to the outward motion of the kicked atoms and their ligands. A trial ends once the leading atom has turned back, or has come clear, with whatever it carries, by 2.5 Å more than the covalent radii's sum and at least 4 Å, or by 0.8 Å less once it's over the whole slab and pulled by under 0.2 eV/Å. One that does neither in 1.6 ps or 700 steps, or that nears the slab's next image, counts as not leaving. One that is clear counts as leaving if it has energy to spare. That is its kinetic energy along the normal, less the binding that remains and the numerical drift of the total energy, of which a hot molecule, or one with atoms that weren't kicked, is charged only its rise's share. The binding comes from the slab and the fragment calculated apart, each neutral and as it stands. Kicks are tried until one that takes it off and one that doesn't lie within 6%. That assumes that a stronger kick never does less, which can fail where the atom runs into others or can take them with it. Where that seemed likely, a weaker kick was tried too.", "limits": "This is one site and one direction, and counts only the first flight. What leaves is taken to be neutral, and the electrons stay in their lowest state that was found. Their total spin is free to change, which a real flight may be too quick for, and would then cost more. There are no vibrations, which would spread the threshold, and no spin–orbit coupling, which would lower it for a heavy open-shell atom. It isn't the ion energy at which sputtering begins, since an ion passes on only part of its energy, and that has to be turned outwards.", "check_against_measurements": "Three thresholds in r²SCAN were checked against electron-beam damage. A threshold's largest part is the energy to free an atom, which was checked by 24 elements' cohesive energies, without zero-point or spin–orbit terms. In r²SCAN those are a mean of 0.36 eV (6%) off, and the differences between elements 0.51 eV (25%), of which 94% have the right sign. The three thresholds meet the marks that were set beforehand, but those differences miss theirs, of 20%, so a comparison between elemental solids is rough. Its bonds to other elements weren't checked.", "slab": "Ge₅₆H₂₄, over 128 Å². The slab was cut from the bulk crystal, with 7 atomic layers and an H-capped back. The lowest 2 layers and their H are held. Its lattice is r²SCAN+rVV10's, from our DFT code. Its free atoms were relaxed in r²SCAN in VASP, to a largest force of 0.04 eV/Å.", "threshold_in_r²SCAN": {"eV": 3.22, "between_eV": [3.138, 3.311], "found": "where the spare energy vanishes, by interpolation", "the_H_leaves_just_above_it_as": "H", "ratio_to_the_frozen_removal_energy": 1.02}, "the_kicked_atoms": {"about": "In r²SCAN, before the kick. Bonds are judged by distance, up to 1.25 times the covalent radii's sum, but none is counted between a compound's cations, and only one for an H on a non-metal. Bader's charges scatter by about 0.1 e between like atoms, and divide a bond between the host's own atoms unreliably.", "kicked_mass_Da": 1.0, "depth_of_the_H_under_the_highest_atom_Å": 0.0, "bonds_to_the_rest_Å": {"H–Ge": [1.55]}, "Bader_charges_e": {"the_kicked_H": -0.28, "mean_of_the_atoms_that_hold_it": {"Ge": 0.28}}, "the_slab's_gap_on_these_k_points_eV": 1.39}, "frozen_removal_energy": {"about": "The energy to take the kicked atoms far away with every atom frozen, theirs and the slab's, as single points on the r²SCAN structure. The slab and the free atoms are each neutral, and each the lowest that a few starting spins led to. The other methods start from r²SCAN's electronic states, and only rVV10 has long-range dispersion. Nothing relaxes, so it's more than a desorption energy.", "eV": {"r²SCAN": 3.16, "r²SCAN+rVV10": 3.17, "PBEsol": 3.15, "RPBE": 2.95, "HSE06": 3.14}, "the_methods": "agree that it costs energy", "spread_eV": 0.22, "spread_%_of_r²SCAN's": 7.1, "moments_in_r²SCAN_μB": {"free H": 1, "the slab that is left": 1.0}}, "trials_in_r²SCAN": [{"kick_eV": 3.138, "outcome": "H comes clear, but would fall back", "after_fs": 29, "steps_calculated": 29, "highest_rise_Å": 2.28, "kinetic_energy_along_the_normal_eV": 0.01, "binding_that_remains_eV": 0.09, "spare_eV": -0.09, "gained_by_changes_of_spin_state_eV": 0.01, "drift_of_the_total_energy_%_of_the_kick": 0.3}, {"kick_eV": 3.311, "outcome": "H leaves", "after_fs": 20, "steps_calculated": 27, "highest_rise_Å": 2.3, "kinetic_energy_along_the_normal_eV": 0.19, "binding_that_remains_eV": 0.09, "spare_eV": 0.09, "gained_by_changes_of_spin_state_eV": 0.01, "drift_of_the_total_energy_%_of_the_kick": 0.4}, {"kick_eV": 4.72, "outcome": "H leaves", "after_fs": 11, "steps_calculated": 26, "highest_rise_Å": 2.31, "kinetic_energy_along_the_normal_eV": 1.62, "binding_that_remains_eV": 0.08, "spare_eV": 1.52, "gained_by_changes_of_spin_state_eV": 0.02, "drift_of_the_total_energy_%_of_the_kick": 0.3}], "the_slowest_flight_that_left": {"about": "In r²SCAN, after the kick of 3.311 eV. The rise, the kinetic energy and the pull are along the normal, for the centre of mass of the kicked atoms with any ligands that hung on them, less any that have broken away. Their moment is that within the PAW spheres, which hold only part of it.", "columns": ["fs", "rise_Å", "kinetic_energy_eV", "the_cell's_potential_energy_eV", "pull_back_eV_per_Å", "moment_μB"], "rows": [[2.26, 0.53, 2.31, 1.0, 2.62, 0.0], [5.24, 1.05, 1.05, 2.24, 2.13, 0.0], [9.65, 1.56, 0.48, 2.78, 0.7, 0.32], [15.81, 2.06, 0.25, 3.01, 0.29, 0.36]], "hardest_pull_eV_per_Å": 2.62, "at_a_rise_of_Å": 0.53, "as_H_comes_clear": {"angle_from_the_normal_deg": 26, "kinetic_energy_of_its_sideways_motion_eV": 0.04, "kinetic_energy_of_the_slab_eV": 0.02, "largest_move_of_an_atom_of_the_slab_Å": 0.03}}, "least_energy_of_a_particle_that_could_give_the_kick": {"about": "By the kinematics of one elastic head-on collision, from the r²SCAN threshold. They hold only for one direct hit from behind the atom, as by an electron that has crossed a thin foil, and aren't thresholds for a plasma's ions.", "an_ion_eV": {"He": 5.01, "Ne": 17.8, "Ar": 33.6, "Kr": 68.6, "Xe": 107.0}, "an_electron_keV": 1.48}, "tests_of_the_method": {"The frozen removal energy in r²SCAN on a Γ-centred 3×3 mesh": {"eV": 3.16, "difference_eV": 0.0, "difference_%": 0.0}, "The frozen removal energy in r²SCAN with harder or semicore PAW files at 600 eV": {"eV": 3.16, "difference_eV": 0.0, "difference_%": 0.1}}, "structure": {"about": "In Å, with atoms counted from 0.", "cell": [[11.313, 0.0, 0.0], [0.0, 11.313, 0.0], [0.0, 0.0, 24.7]], "symbols": ["Ge", "Ge", "Ge", "Ge", "Ge", "Ge", "Ge", "Ge", "Ge", "Ge", "Ge", "Ge", "Ge", "Ge", "Ge", "Ge", "Ge", "Ge", "Ge", "Ge", "Ge", "Ge", "Ge", "Ge", "Ge", "Ge", "Ge", "Ge", "Ge", "Ge", "Ge", "Ge", "Ge", "Ge", "Ge", "Ge", "Ge", "Ge", "Ge", "Ge", "Ge", "Ge", "Ge", "Ge", "Ge", "Ge", "Ge", "Ge", "Ge", "Ge", "Ge", "Ge", "Ge", "Ge", "Ge", "Ge", "H", "H", "H", "H", "H", "H", "H", "H", "H", "H", "H", "H", "H", "H", "H", "H", "H", "H", "H", "H", "H", "H", "H", "H"], "positions": [[8.485, 5.657, 2.937], [0.0, 8.485, 2.937], [8.485, 0.0, 2.937], [0.0, 2.828, 2.937], [2.828, 5.657, 2.937], [5.657, 8.485, 2.937], [2.828, 0.0, 2.937], [5.657, 2.828, 2.937], [9.899, 4.243, 4.352], [1.414, 7.071, 4.352], [9.899, 9.899, 4.352], [1.414, 1.414, 4.352], [4.243, 4.243, 4.352], [7.071, 7.071, 4.352], [4.243, 9.899, 4.352], [7.071, 1.414, 4.352], [0.023, 5.634, 5.76], [2.851, 8.463, 5.762], [11.29, 0.024, 5.762], [2.806, 2.851, 5.76], [5.633, 5.68, 5.761], [8.463, 8.508, 5.76], [5.679, 11.291, 5.761], [8.509, 2.805, 5.761], [1.415, 4.243, 7.26], [4.242, 7.072, 7.263], [1.414, 9.9, 7.09], [4.242, 1.415, 7.091], [7.07, 4.242, 7.089], [9.899, 7.071, 7.089], [7.069, 9.899, 7.261], [9.897, 1.414, 7.264], [2.828, 5.657, 8.731], [5.656, 8.487, 8.73], [2.827, 0.001, 8.461], [5.657, 2.83, 8.46], [8.483, 5.658, 8.459], [0.0, 8.487, 8.459], [8.483, -0.001, 8.731], [11.312, 2.831, 8.728], [4.326, 4.158, 10.028], [7.154, 6.987, 10.028], [4.158, 9.986, 10.029], [6.986, 1.501, 10.028], [9.815, 4.331, 10.027], [1.33, 7.158, 10.028], [9.983, 9.815, 10.028], [1.496, 1.33, 10.027], [6.186, 5.126, 11.296], [9.016, 7.954, 11.295], [5.127, 0.532, 11.298], [7.955, 3.361, 11.294], [10.784, 6.189, 11.296], [2.299, 9.016, 11.298], [0.53, 10.783, 11.295], [3.358, 2.297, 11.294], [7.637, 4.808, 2.007], [9.334, 6.505, 2.007], [0.848, 9.334, 2.007], [10.465, 7.637, 2.007], [7.639, 10.467, 2.0], [9.331, 0.846, 2.0], [10.467, 1.982, 2.0], [0.846, 3.674, 2.0], [1.982, 4.811, 2.0], [3.674, 6.503, 2.0], [4.811, 7.639, 2.0], [6.503, 9.331, 2.0], [1.98, 10.465, 2.007], [3.677, 0.848, 2.007], [4.808, 1.98, 2.007], [6.505, 3.677, 2.007], [5.802, 5.512, 12.744], [8.632, 8.341, 12.743], [5.509, 0.148, 12.746], [8.336, 2.976, 12.743], [11.166, 5.804, 12.745], [2.681, 8.632, 12.747], [0.145, 11.168, 12.743], [2.974, 2.684, 12.742]], "held_atoms": [0, 1, 2, 3, 4, 5, 6, 7, 8, 9, 10, 11, 12, 13, 14, 15, 56, 57, 58, 59, 60, 61, 62, 63, 64, 65, 66, 67, 68, 69, 70, 71], "kicked_atoms": [72], "direction_of_the_kick": [0, 0, 1], "moves_of_over_0.2_Å_by_the_end_of_the_trial_at_3.311_eV": {"H 72": [0.33, -0.34, 2.3]}}, "run_times": ["r²SCAN relaxation in VASP (80 atoms): 733 s on 32 vCPUs (Intel Xeon).", "single point in VASP (r²SCAN), 9 runs (79 to 80 atoms): 92 to 1,427 s each on 32 vCPUs (AMD EPYC, Intel Xeon).", "single points of a free atom or molecule in VASP, in several spin states (r²SCAN), 2 runs (1 atoms): 19 to 30 s each on 16 vCPUs (AMD EPYC, Intel Xeon).", "a leg of a r²SCAN trajectory in VASP, 3 runs (80 atoms): 1,400 to 2,774 s each on 32 vCPUs (AMD EPYC, Intel Xeon).", "single points in VASP (r²SCAN, r²SCAN+rVV10, PBEsol, RPBE), 2 runs (79 to 80 atoms): 230 to 265 s each on 32 vCPUs (AMD EPYC, Intel Xeon).", "single points of a free atom or molecule in VASP, in several spin states (r²SCAN, r²SCAN+rVV10, PBEsol, RPBE) (1 atoms): 44 s on 16 vCPUs (Intel Xeon).", "r²SCAN single point in VASP, with Bader's charges by critic2 (80 atoms): 249 s on 32 vCPUs (AMD EPYC).", "single points in VASP (r²SCAN, HSE06), 2 runs (79 to 80 atoms): 596 to 1,584 s each on 32 vCPUs (AMD EPYC, Intel Xeon).", "single points of a free atom or molecule in VASP, in several spin states (r²SCAN, HSE06) (1 atoms): 64 s on 16 vCPUs (AMD EPYC)."]}